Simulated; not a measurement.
{"formula": "SbAsTe3", "space_group": "C2/m", "property": "band gap", "method": {"name": "HSE06, without phonons or spin–orbit coupling, but for the values that name the coupling", "program": "dft"}, "notes": ["HSE06's band edges were sought on its k-mesh, at points where the ground state's bands lie at or near their edges, and where its own levels pointed to a narrower gap. So a place that symmetry doesn't fix is usually taken from those bands, and is only rough.", "The change that spin–orbit coupling makes to the gap is from HSE06 made self-consistent with it.", "In our tests on 16 gaps under 4 eV, HSE06 with the coupling was 0.2 eV narrower than measured on average, and it can be 1 eV narrower in an ionic crystal.", "Coordinates of k are in the reciprocal axes of the conventional cell.", "The remaining notes are on the crystal's structure and ground state.", "The ground state's two gaps alone don't show whether spin–orbit coupling has inverted the bands."], "caution": "Some of these results are doubtful; see the notes after them.", "values": {"band_gap_eV": 0.49, "gap_type": "indirect", "valence_top_at": "near k = (0.41, 0, −0.44)", "conduction_bottom_at": "zone-boundary point k = (1, 0, 0)", "least_direct_gap_eV": 0.64, "least_direct_gap_at": "near k = (0.39, 0, −0.43)", "band_gap_with_spin_orbit_eV": 0.35, "least_direct_gap_with_spin_orbit_eV": 0.44}, "structure": {"cell": {"a": 14.746, "b": 4.151, "c": 10.344, "beta": 96.66}, "sites": [["Sb", "4i", 0.1984, 0, 0.1413], ["As", "4i", 0.3795, 0, 0.5556], ["Te", "4i", 0.0323, 0, 0.3021], ["Te", "4i", 0.2201, 0, 0.6518], ["Te", "4i", 0.381, 0, 0.0456]], "relaxed_in": "r²SCAN+rVV10", "starting_structure": "a calculated one, made by putting other elements into a structure from the Materials Project or the Crystallography Open Database and relaxing it with the learned potential PET-OMat"}, "ground_state": {"method": "r²SCAN+rVV10", "program": "dft", "energy_above_hull_meV_per_atom": 16, "band_gap_eV": 0.26, "band_gap_with_spin_orbit_eV": 0.15, "magnetic_order": "none"}, "notes_on_the_results": {"notes": ["In so narrow a gap the coupling may have inverted the bands, which this calculation doesn't check.", "The remaining notes are on the crystal's structure and ground state.", "Another structure of this formula, one from Alexandria in space group Pnma, lies 6 meV per atom below the crystal."], "on_the_method": {"known_error": "In our tests on 27 semiconductors to which it gave under 1 eV, HSE06 missed the measured gap by 0.2 eV on average."}}, "run_times": {"this_property": ["HSE06 single point with band energies, 13 runs (10 atoms): from 21 s (15 k-points, bands at 15 k-points) to 87 s (60 k-points, bands at 15 k-points) on 16 vCPUs, summing to 9.5 min.", "HSE06+SOC single point with band energies, 5 runs (10 atoms, 36 k-points): from 1.7 min (bands at 1 k-point) to 6.3 min (bands at 14 k-points) on 32 vCPUs, summing to 19 min.", "Together these used 13 vCPU-hours."]}}